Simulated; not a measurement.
{"formula": "CdZnO2", "space_group": "Cm", "property": "orbital make-up of the electronic states", "method": {"name": "r²SCAN, with Löwdin's projections of the states", "program": "our DFT code", "known_error": "In our tests on 61 crystals, our DFT code and VASP agreed within 0.05 eV on a centre and 1 point on a share nine times in ten, but another choice of orbitals often changes a share by 10 to 60% of itself, and typically moves a centre by 0.1 eV, or by 0.3 for an early metal's d and 0.7 for a metal's p."}, "notes": ["Our DFT code projects the states on free atoms' orbitals, made orthogonal by Löwdin's method, and our own script averages over energy, so counts and shares are approximate.", "A shell's centre is the mean energy of the middle 80% of its filled states, over all its element's atoms, and its marks are the means around their 10% and 90% points. Its count includes its share of the bonds, so a formally empty shell has one too.", "What a shell has below the lowest energy that is counted, as in the 2s bands of N, O and F, is left out, so its count can be short.", "In our tests against measurement (in arXiv:1505.05245 and arXiv:2007.11150), r²SCAN put the d states of Zn and Cd 1.6 to 3.2 eV too high.", "Energies are from the valence-band top, and states are counted down to −12 eV, or −17 for Cd 4d and Zn 3d. A shell may have gaps between its marks, so its centre is a mean and needn't be a level. Weight in a distant band can pull a mark far out, and the centre too.", "The shares of the highest filled and the lowest empty state are means over any states that are degenerate with them. Those within 0.3 eV can differ, since a flatter band nearby can outweigh that state.", "The remaining notes are on the crystal's structure and ground state.", "The gap of an oxide of Zn, Cd, In or tetravalent Sn in r²SCAN is often half the real one."], "caution": "Some of these results are doubtful; see the notes after them.", "structure": {"cell": {"a": 12.443, "b": 3.156, "c": 5.298, "beta": 89.41}, "sites": [["Cd", "2a", 0, 0, 0], ["Cd", "2a", 0.2399, 0, 0.0548], ["Zn", "2a", 0.3644, 0, 0.4908], ["Zn", "2a", 0.6288, 0, 0.538], ["O", "2a", 0.2176, 0, 0.6429], ["O", "2a", 0.4862, 0, 0.7007], ["O", "2a", 0.615, 0, 0.1701], ["O", "2a", 0.8548, 0, 0.2432]], "relaxed_in": "r²SCAN", "starting_structure": "a calculated one from the Alexandria database"}, "values": {"filled_shells": {"Cd 4d": {"electrons_per_atom": 9.9, "centre_eV": -6.96, "lower_mark_eV": -7.6, "upper_mark_eV": -5.2}, "Zn 3d": {"electrons_per_atom": 9.9, "centre_eV": -4.67, "lower_mark_eV": -5.5, "upper_mark_eV": -2.4}, "O 2p": {"electrons_per_atom": 5.3, "centre_eV": -2.53, "lower_mark_eV": -6.0, "upper_mark_eV": -0.6}}, "shares_within_0.3_eV_of_the_valence_band_top_percent": {"O 2p": 84, "Zn 3d": 8, "Cd 4d": 7, "the rest": 2}, "shares_within_0.3_eV_of_the_conduction_band_bottom_percent": {"O 2p": 15, "Zn 3d": 1, "the rest": 84}, "shares_of_the_highest_filled_state_percent": {"O 2p": 86, "Cd 4d": 8, "Zn 3d": 6, "the rest": 1}, "shares_of_the_lowest_empty_state_percent": {"O 2p": 2, "the rest": 97}}, "ground_state": {"method": "r²SCAN", "program": "our DFT code", "energy_above_hull_meV_per_atom": 85, "magnetic_order": "none"}, "notes_on_the_results": {"notes": ["The rest of the states lies in shells that aren't named, such as most elements' outer s, or in no orbital, as between the atoms. At the conduction-band bottom it is so large that the named shells are a poor description. Most metals' empty p shells aren't projected on, so their neighbours' counts and shares take in part of that weight.", "The remaining notes are on the crystal's structure and ground state.", "Another structure of this formula, one from Alexandria in space group Pna2_1, lies 44 meV per atom below the crystal."]}, "run_times": {"this_property": ["Our DFT code, r²SCAN single point with density of states (8 atoms, 600 k-points, 3,564-point k-mesh for the density of states): 47 s on 16 vCPUs (AMD EPYC)."]}}